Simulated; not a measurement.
{"formula": "SrLaBr5", "space_group": "P2_1/m", "property": "effective masses", "method": {"name": "r²SCAN+rVV10 without spin–orbit coupling or phonons, as the bare bands' conductivity masses, averaged over each edge's carriers at 300 K", "program": "The DFT code and BoltzTraP2 26.3.1"}, "notes": ["A carrier's mass is the harmonic mean over directions.", "The distance to the next band is the least at one k-point, among the states within 0.1 eV of the edge.", "A density-of-states mass gives the effective density of states at 300 K, and can lie under the conductivity mass where a band isn't parabolic.", "Values are capped at 50 mₑ. A heavier mass is only rough, and the interpolation's noise can make it far too light.", "Coordinates of k are in the reciprocal axes of the conventional cell.", "The remaining notes are on the crystal's structure and ground state.", "The gap of a halide in r²SCAN+rVV10 is typically 25 to 35% too narrow, by our tests."], "caution": "Some of these results are doubtful; see the notes after them.", "structure": {"cell": {"a": 7.888, "b": 4.44, "c": 13.519, "beta": 88.35}, "sites": [["Sr", "2e", 0.0573, 0.25, 0.1484], ["La", "2e", 0.5723, 0.25, 0.6557], ["Br", "2e", 0.1632, 0.25, 0.9282], ["Br", "2e", 0.3096, 0.25, 0.4844], ["Br", "2e", 0.6574, 0.25, 0.2845], ["Br", "2e", 0.6423, 0.25, 0.8674], ["Br", "2e", 0.9451, 0.25, 0.6728]], "relaxed_in": "r²SCAN+rVV10", "starting_structure": "a calculated one from the Materials Project"}, "values": {"electron_mass_mₑ": 12, "electron_masses_by_direction_mₑ": {"along b": 5.4, "at 3° from a": 18, "at 3° from the normal to the ab plane": "over 50"}, "electron_density_of_states_mass_mₑ": 6.6, "effective_density_of_conduction_states_at_300_K_per_cm3": 4.3e+20, "conduction_bottom_at": "zone-boundary point k = (0, 0, 0.5)", "distance_to_the_next_conduction_band_eV": 0.05, "hole_mass_mₑ": 3.4, "hole_masses_by_direction_mₑ": {"at 10° from the normal to the bc plane": 1.4, "along b": 11, "at 10° from c": 12}, "hole_density_of_states_mass_mₑ": 4.7, "effective_density_of_valence_states_at_300_K_per_cm3": 2.5e+20, "valence_top_at": "Γ", "distance_to_the_next_valence_band_eV": 0.14}, "ground_state": {"method": "r²SCAN+rVV10", "program": "dft", "energy_above_hull_meV_per_atom": 82, "magnetic_order": "none"}, "notes_on_the_results": {"notes": ["The conduction band comes within 0.02 eV of its bottom at Γ too.", "Electrons, whose edge lies at the zone-boundary point k = (0, 0, 0.5): 5.43 mₑ along b, 17.8 at 3° from a and 140 at 3° from the normal to the ab plane, with a harmonic mean of 12.1. Their band comes within 0.02 eV of that edge at Γ, where the gap counts as direct. Their density-of-states mass, with all bands and valleys, is 6.63 mₑ. At the edge's own wavevector, the next band lies 0.18 eV higher. Among the states within 0.1 eV of the edge, that vertical distance falls to about 0.05 eV.", "The remaining notes are on the crystal's structure and ground state.", "The crystal's strongest bonds, judged by their lengths, formed layers before its relaxation, and now form a three-dimensional network.", "Another structure of this formula, one from Alexandria in space group P2_1/m too but with its atoms arranged differently, lies 50 meV per atom below the crystal."], "on_the_method": {"known_error": "We have no test on bands as narrow as its electrons' and holes', whose masses depend strongly on the functional, and whose real carriers often hop as small polarons."}}, "run_times": {"this_property": ["r²SCAN+rVV10 single point with band energies, 5 runs (14 atoms, 24 k-points): from 12 s (bands at 40 k-points) to 32 s (bands at 215 k-points) on 16 vCPUs, summing to 1.7 min.", "BoltzTraP2, band interpolation and Boltzmann transport (14 atoms, 14 bands, 455 irreducible k-points): 5 s on 4 vCPUs (AMD EPYC).", "Together these used 28 vCPU-minutes."]}}